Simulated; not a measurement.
{"formula": "Ce5C6Br3", "space_group": "C2/m", "property": "surface energy and work function", "of": {"face": "(0 0 1)", "terminations": ["Br, with Br at 0.17 Å and Ce at 1.94 Å beneath it as cut", "C, with C at 0.75 Å beneath it as cut"]}, "method": {"name": "r²SCAN on a slab", "program": "dft", "known_error": "In our r²SCAN tests on four faces of Fe and Ni, work functions were 0.25 to 1.0 eV too low, and Fe's mean surface energy matched measurement; other magnets' are untested."}, "notes": ["The slab was started in the crystal's magnetic order, and no other was tried at the face.", "Its f electrons can settle in other orbitals than the crystal's, which isn't checked directly. In our tests that moved a metal's surface energy by about 0.1 J/m², and made an oxide's far too high.", "The surface stress is rough: in our test on one face of a metal, it went from 0.8 to 1.9 N/m with the mesh and the thickness.", "The moments are sizes, for each element's outermost atoms, however deep those lie. Each is within a sphere whose radius is about 0.4 of its atom's shortest bond, so a change in that bond at the face changes the value by that alone.", "The cut isn't flat, but goes round some atoms.", "The cut breaks 11.3 Ce–C (2.55 to 2.86 Å) and 6.8 Ce–Br (3.12 to 3.19 Å) bonds per nm², for the two new faces together.", "The slab's two sides differ, so its energy and stress are their means, and any pair of numbers is in the order of the terminations.", "The slab is bare and stoichiometric. A learned potential (PET-OMat) chose its cut and starting positions, from which r²SCAN relaxed it, with its middle held. A reconstruction may have been missed, and no other thickness was tried.", "The remaining notes are on the crystal's structure and ground state.", "r²SCAN leaves the 4f electron of trivalent Ce at the Fermi level, which can make an insulator a metal. A partly filled 4f shell has several states in r²SCAN, and a calculation can end in one that is up to 0.1 eV per atom above the lowest.", "r²SCAN can give a metal moments that are too large, or that the real one lacks, and can choose the wrong order."], "caution": "Some of these results are doubtful; see the notes after them.", "structure": {"cell": {"a": 22.606, "b": 3.906, "c": 16.472, "beta": 124.15}, "sites": [["Ce", "4i", 0.0001, 0, 0.3966], ["Ce", "4i", 0.0022, 0, 0.8985], ["Ce", "4i", 0.33, 0, 0.6191], ["Ce", "4i", 0.3344, 0, 0.4004], ["Ce", "4i", 0.3384, 0, 0.8518], ["C", "4i", 0.1281, 0, 0.2308], ["C", "4i", 0.1297, 0, 0.4673], ["C", "4i", 0.1983, 0, 0.2858], ["C", "4i", 0.2002, 0, 0.5169], ["C", "4i", 0.4644, 0, 0.4803], ["C", "4i", 0.4641, 0, 0.9649], ["Br", "4i", 0.1691, 0, 0.0137], ["Br", "4i", 0.1695, 0, 0.7489], ["Br", "4i", 0.4847, 0, 0.2383]], "relaxed_in": "r²SCAN", "starting_structure": "a calculated one from the Materials Project", "slab": {"atoms": 56, "thickness_A": 13.6, "surface_cell": {"a": 7.81, "b": 11.47, "gamma": 99.7}}}, "values": {"mean_surface_energy_J_per_m2": 0.7, "work_function_eV": [3.94, 4.16], "mean_tensile_surface_stress_averaged_over_directions_N_per_m": -0.1, "outer_atoms_move_out_from_slab_middle_A": [{"Br": -0.16}, {"C": -0.33}], "moment_within_spheres_of_topmost_atoms_μB": [{"Ce": 0.88}, {"Ce": 0.85}], "their_moment_within_spheres_in_the_crystal_μB": [{"Ce": 0.82}, {"Ce": 0.84}]}, "ground_state": {"method": "r²SCAN", "program": "dft", "energy_above_hull_meV_per_atom": 21, "magnetic_order": "antiferromagnetic", "kind_of_order_is_decided_in_this_method": false}, "notes_on_the_results": {"notes": ["Another cut of this face, which the learned potential puts about as low or lower, wasn't calculated to the end or failed a check.", "The remaining notes are on the crystal's structure and ground state.", "Two compounds that might be among its lowest competing phases, Ce₁₂C₆Br₁₇ (structure by analogy, space group C2/c, with 70 atoms in its primitive cell) and Ce₃C₂Br₃ (from the Materials Project, space group C222_1, with 64 atoms in its primitive cell), went uncalculated, so the energy above the hull may be too low.", "The magnetic order is undecided, since the lowest states are too close to rank with confidence.", "In its magnetic order, a distortion shifts atoms by up to 0.03 Å, which is averaged out in the structure that is given."]}, "run_times": {"this_property": ["The learned potential PET-OMat, first guess at the structure, which DFT may not use (56 atoms): 14 s on 4 vCPUs (AMD EPYC).", "The learned potential PET-OMat, screening and relaxations of candidate slabs, 4 runs: from 1.9 min (at most 96 atoms, 2 faces) to 20 min (at most 186 atoms, 12 faces) on 16 vCPUs (AMD EPYC), summing to 28 min.", "r²SCAN relaxation in a fixed cell (112 atoms, 9 k-points, spin-polarised, cell with vacuum, 11 steps): 37 min on 32 vCPUs (Intel Xeon).", "r²SCAN relaxation in a fixed cell, 4 runs (56 atoms, spin-polarised, cell with vacuum): from 17 min (15 k-points, 7 steps) to 38 min (20 k-points, 14 steps) on 16 vCPUs (Intel Xeon), summing to 1.9 h.", "r²SCAN single point (112 atoms, 20 k-points, spin-polarised, cell with vacuum): 37 min on 32 vCPUs (Intel Xeon).", "r²SCAN single point, 7 runs (56 atoms, spin-polarised): from 12 min (168 k-points) to 32 min (28 k-points, cell with vacuum) on 16 vCPUs (Intel Xeon), summing to 2.5 h.", "Together these used 117 vCPU-hours.", "These runs were for 5 cuts of its faces together."]}}